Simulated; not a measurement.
{"formula": "Sr8CoFe7O24", "space_group": "Pm-3m", "property": "magnetocrystalline anisotropy and orbital moments", "method": {"name": "r²SCAN with spin–orbit coupling, by second variation with a local stand-in for r²SCAN's exchange–correlation kernel in the spins' response", "program": "dft", "known_error": "On 20 ferromagnetic metals in our tests, given their measured structures and orders, it had the measured easy direction for 15 and the anisotropy constant within a factor of two for 10, but another order can reverse its sign."}, "notes": ["The finest k-mesh has 864 points, with 244 empty bands and a smearing of 0.1 eV.", "By its cubic symmetry the crystal has no anisotropy of second order.", "An element's sites are numbered as they come in the structure.", "The remaining notes are on the crystal's structure and ground state.", "r²SCAN+U can choose the wrong magnetic order, or give one to a crystal that really has none."], "caution": "The crystal's structure or ground state is in some doubt; see the notes after the results.", "values": {"anisotropy_constant_MJ_per_m3": null}, "structure": {"cell": {"a": 7.693}, "sites": [["Sr", "8g", 0.2493, 0.2493, 0.2493], ["Co", "1a", 0, 0, 0], ["Fe", "1b", 0.5, 0.5, 0.5], ["Fe", "3c", 0, 0.5, 0.5], ["Fe", "3d", 0.5, 0, 0], ["O", "6e", 0.2518, 0, 0], ["O", "6f", 0.2498, 0.5, 0.5], ["O", "12h", 0.2498, 0.5, 0]], "relaxed_in": "r²SCAN+U (U = 2.3 eV on Co and 2.5 eV on Fe)", "starting_structure": "a calculated one from the Materials Project"}, "ground_state": {"method": "r²SCAN+U", "program": "dft", "energy_above_hull_meV_per_atom": 11, "magnetic_order": "ferromagnetic"}, "notes_on_the_results": {"notes": ["The cell in which it was calculated lacks the crystal's cubic symmetry, so the constant below is only that cell's error, and isn't given as a value.", "None of the figures below is given as a value, since it is an oxide or a halide that comes out as a metal, which is often false and then spoils the anisotropy.", "Spin–orbit coupling is added to the collinear state by second variation. In r²SCAN the spin moments within atomic spheres are Co 2.29, Fe1 3.22, Fe2 3.20, Fe3 3.07, O1 0.14, O2 0.14, O3 0.13 μB. This calculation leaves out the U, so its moments and gap differ from the ground state's. The net spin moment gives μ₀M = 0.76 T. The magnetic atoms are taken to be those of Co, Fe1, Fe2 and Fe3.", "The spins come out lying in the plane at right angles to [111]. Along [111] they cost 0.0072 meV per magnetic atom more, so K = −0.0204 MJ/m³, to within about 0.0126 from the k-points and their smearing. The order has less symmetry than the crystal, and these directions are for one of its domains.", "Orbital moments within atomic spheres, in second variation, with the spins along [111] and then along [1 −1 0], and positive where parallel to the atom's spin: Co 0.155 and 0.157; Fe1 0.008 and 0.008; Fe2 0.010 and 0.010; Fe3 0.013 and 0.013; O1 0.004 and 0.004; O2 0.002 and 0.002 μB.", "The remaining notes are on the crystal's structure and ground state.", "The Co and Fe ions lie on a symmetry axis and, by a rough count from the net moment, may have their d level partly filled, and no run started from a Jahn–Teller distortion that alternates from ion to ion. So r²SCAN+U could have missed a gap that needs such a distortion, or an order of the orbitals or charges.", "The crystal comes out as a metal with its U, which suits insulators: a U favours moments, and an order of charges or orbitals that would open a gap can be missed."]}, "run_times": {"this_property": ["r²SCAN single point with force-theorem magnetic anisotropy, 2 runs (40 atoms, 108 k-points, spin-polarised): 3.7 min and 12 min (864-point k-mesh for the non-self-consistent bands) on 16 vCPUs (Intel Xeon).", "pymatgen, Ewald sums of magnetic dipoles: 1 s on 4 vCPUs (AMD EPYC).", "Together these used 4.1 vCPU-hours."]}}